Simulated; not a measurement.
{"formula": "Y2Zn5Ge", "space_group": "Cmcm", "property": "orbital make-up of the electronic states", "method": {"name": "r²SCAN, with Löwdin's projections of the states", "program": "our DFT code", "known_error": "In our tests on 61 crystals, our DFT code and VASP agreed within 0.05 eV on a centre and 1 point on a share nine times in ten, but another choice of orbitals often changes a share by 10 to 60% of itself, and typically moves a centre by 0.1 eV, or by 0.3 for an early metal's d and 0.7 for a metal's p."}, "notes": ["Our DFT code projects the states on free atoms' orbitals, made orthogonal by Löwdin's method, and our own script averages over energy, so counts and shares are approximate.", "A shell's centre is the mean energy of the middle 80% of its filled states, over all its element's atoms, and its marks are the means around their 10% and 90% points. Its count includes its share of the bonds, so a formally empty shell has one too.", "In our tests against measurement (in arXiv:1505.05245 and arXiv:2007.11150), r²SCAN put the d states of Zn and Cd 1.6 to 3.2 eV too high.", "Energies are from the Fermi level, and states are counted down to −17 eV. A shell may have gaps between its marks, so its centre is a mean and needn't be a level. Weight in a distant band can pull a mark far out, and the centre too.", "Densities of states are of both spins, and are converged to about 5%, except beside narrow peaks and in dips. Those at the Fermi level are averaged over about 0.1 eV, so beside a steep edge they take in its tail.", "The rest of the states lies in shells that aren't named, such as most elements' outer s, or in no orbital, as between the atoms. Most metals' empty p shells aren't projected on, so their neighbours' counts and shares take in part of that weight.", "The d shell of Y is wide enough to take in part of the neighbours' states, so its weight in the filled states and at the Fermi level can be too high."], "structure": {"cell": {"a": 4.248, "b": 15.769, "c": 8.74}, "sites": [["Y", "4a", 0, 0, 0], ["Y", "4c", 0, 0.1998, 0.25], ["Zn", "4c", 0, 0.3976, 0.25], ["Zn", "8f", 0, 0.187, 0.6072], ["Zn", "8f", 0, 0.3487, 0.5229], ["Ge", "4c", 0, 0.5535, 0.25]], "relaxed_in": "r²SCAN", "starting_structure": "a calculated one from the Alexandria database"}, "values": {"filled_shells": {"Y 4d": {"electrons_per_atom": 2.6, "centre_eV": -2.24, "lower_mark_eV": -6.8, "upper_mark_eV": -0.4}, "Zn 3d": {"electrons_per_atom": 9.9, "centre_eV": -7.5, "lower_mark_eV": -8.0, "upper_mark_eV": -6.9}, "Ge 4s": {"electrons_per_atom": 1.5, "centre_eV": -8.83, "lower_mark_eV": -9.9, "upper_mark_eV": -4.4}, "Ge 4p": {"electrons_per_atom": 3.7, "centre_eV": -2.62, "lower_mark_eV": -5.6, "upper_mark_eV": -0.9}}, "states_at_the_fermi_level_per_eV_per_atom": 0.34, "mean_states_per_eV_per_atom_in_ranges_from_the_fermi_level": {"−1.5 to 0 eV": 0.47, "−0.3 to 0 eV": 0.31, "0 to 0.3 eV": 0.31, "0 to 1.5 eV": 0.3}, "shares_at_the_fermi_level_percent": {"Y 4d": 58, "Ge 4p": 5, "Zn 3d": 2, "the rest": 35}, "states_at_the_fermi_level_per_eV_per_atom_of_its_element": {"Y 4d": 0.79, "Zn 3d": 0.009, "Ge 4s": 0.008, "Ge 4p": 0.13}}, "ground_state": {"method": "r²SCAN", "program": "our DFT code", "energy_above_hull_meV_per_atom": 0, "magnetic_order": "none"}, "notes_on_the_results": {"notes": ["Within 1.5 eV of the Fermi level the density of states, per eV and atom and averaged over about 0.1 eV, is highest (0.66) at −0.70 eV. It stays above half of that from −2.48 to −0.33 eV, which reaches beyond those 1.5 eV. Within 1.5 eV of the Fermi level it is lowest (0.17) at +0.80 eV."]}, "run_times": {"this_property": ["Our DFT code, r²SCAN single point with density of states (16 atoms, 324 k-points, 2,048-point k-mesh for the density of states): 87 s on 16 vCPUs (AMD EPYC)."]}}